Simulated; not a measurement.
{"material": "amorphous Si₀.₆Mg₀.₄O₁.₆ on Si", "family": "amorphous insulators on silicon, germanium and other cubic channels", "design": {"channel": "Si", "host": "Si", "guest": "Mg", "share": 0.4, "nitrogen": 0}, "what": "one periodic stack of amorphous Si₀.₆Mg₀.₄O₁.₆ and Si(001), with two interfaces", "formula": "Mg20O96Si118", "method": "A stack is periodic, with two abrupt interfaces on Si(001), and has no native oxide, interlayer, hydrogen or fixed charge. The insulator has just enough extra anions to take the electrons of the faces' cut bonds. The insulator was melted and quenched between the faces by the learned potential PET-MAD, with every mass set to 25 u, under restraints that keep the channel whole, its back bonds free of anions, the anions apart and the film unpolarised. Then r²SCAN relaxed it for up to about eight steps at one k-point, with the channel's inner planes held, and lined up the two sides by the potentials at their atoms. The insulator's edges are medians over 6 cells of the glass alone, which PET-MAD quenched and r²SCAN relaxed. They are from PBE0 with 1/ε∞ of exact exchange, in one snapshot of PET-MAD's zero-point and 300 K vibrations. The channel's edges are HSE06's at r²SCAN's lattice, with the valence edge raised as spin–orbit coupling raises r²SCAN's. The code is our DFT code, but for the channel's lattice and spin–orbit shift and the glass's ε∞, which are VASP's.", "check_against_measurements": {"summary": "This method failed its check, against internal photoemission from one group on 12 channels and photoemission from seven groups on silicon. Between channels, a change in the insulator's conduction edge over the channel's valence edge was 0.68 eV off (root mean square), where 0.5 was allowed and predicting no change gives 0.70. A change of insulator was 0.69 eV off for electrons, against 0.64, and 0.87 for holes, against 0.92. Without silica, both were about twice as far off as predicting no change. Against internal photoemission, the conduction edges of insulators other than silica lay 0.5 eV too low on silicon, on average, and 0.5 eV too high on germanium. Barriers for holes were 0.7 eV too high on average, and Al₂O₃'s and HfO₂'s on silicon 0.9 to 2.3 eV too high. Nine of the alloy channels weren't compared, SiGe among them. The channel's gap, which the barrier for electrons subtracts, is unchecked, as are the density, the permittivity and the bonds.", "properties": {}}, "caveats": ["The potential feels no long-range field, and it sets where the ions near the interface end up, and so the interface's dipole. Melting eight pairs again in r²SCAN moved their mean barriers by up to 0.7 eV, and the standard errors leave that out.", "A stack has a gap if r²SCAN gives it over 0.3 eV at its one k-point. The others are averaged in, and the mean is unsound if they are the majority.", "By our own rule, a cell is partly crystallised if its cations' strongest Bragg peak is over half a perfect crystal's. Glassy ones have 0.15 to 0.4 of it, and some lie between.", "The hybrid's gaps of these glasses can miss those of real films by about 2 eV either way. Silica's is 9.9 eV against a measured 8.9 (Afanas'ev and Stesmans, 2000)."], "against_photoemission": "This very pair wasn't compared. In the check's Si₀.₆Hf₀.₄O₂ on Si, the insulator's conduction edge over the channel's valence edge is 0.28 eV above one group's measured value, and the barrier for holes is 1.22 eV above one group's measured value. In the check's SiO₂ on Si, the insulator's conduction edge over the channel's valence edge is 0.11 eV below the median of 3 series of measurements (whose values span 0.2 eV), and the barrier for holes is 1.13 eV above the median of 5 series of measurements (whose values span 0.5 eV). This design may miss by another amount.", "this_stack": {"electron_barrier_ev": 2.176, "hole_barrier_ev": 4.71, "r2scan_gap_at_one_k_point_ev": 1.246}, "mean_of_all_stacks": {"electron_barrier_ev": 2.216, "hole_barrier_ev": 4.671, "percent_with_a_gap": 100.0}, "partly_crystallised": false, "strongest_bragg_peak_of_the_cations": 0.184, "mean_atom_of_the_channel_faces": {"bonds_to_insulator_anions": 2.0, "bonds_to_insulator_cations": 0.062, "bonds_along_the_face": 0.0, "share_with_under_four_bonds": 0.0}, "largest_force_left_ev_angstrom": 0.077, "quench_ps": 13.8, "structure_from_learned_potential": {"lattice_angstrom": [[10.88, 0.0, 0.0], [0.0, 10.88, 0.0], [0.0, 0.0, 32.691]], "sites_fractional": [["Si", 0.9736, 0.9871, 0.4132], ["Si", 0.2902, 0.2754, 0.4224], ["Si", 0.0168, 0.5239, 0.4115], ["Si", 0.2225, 0.7359, 0.4142], ["Si", 0.5238, 0.009, 0.415], ["Si", 0.7313, 0.2222, 0.4186], ["Si", 0.489, 0.5078, 0.4197], ["Si", 0.7861, 0.7614, 0.4156], ["Si", 0.133, 0.3699, 0.3789], ["Si", 0.3794, 0.1265, 0.3771], ["Si", 0.1212, 0.8808, 0.3738], ["Si", 0.3712, 0.6283, 0.375], ["Si", 0.629, 0.3824, 0.3798], ["Si", 0.8683, 0.1264, 0.3724], ["Si", 0.6308, 0.8653, 0.3759], ["Si", 0.8816, 0.6285, 0.3695], ["Si", 0.0027, 0.2514, 0.3346], ["Si", 0.2526, 0.0044, 0.3342], ["Si", 0.0048, 0.7556, 0.3304], ["Si", 0.2483, 0.4987, 0.3338], ["Si", 0.5043, 0.2549, 0.335], ["Si", 0.7479, 0.9961, 0.3322], ["Si", 0.4996, 0.7493, 0.3336], ["Si", 0.7489, 0.498, 0.3335], ["Si", 0.125, 0.125, 0.2912], ["Si", 0.375, 0.375, 0.2912], ["Si", 0.125, 0.625, 0.2912], ["Si", 0.375, 0.875, 0.2912], ["Si", 0.625, 0.125, 0.2912], ["Si", 0.875, 0.375, 0.2912], ["Si", 0.625, 0.625, 0.2912], ["Si", 0.875, 0.875, 0.2912], ["Si", 0.0, 0.0, 0.2496], ["Si", 0.25, 0.25, 0.2496], ["Si", 0.0, 0.5, 0.2496], ["Si", 0.25, 0.75, 0.2496], ["Si", 0.5, 0.0, 0.2496], ["Si", 0.75, 0.25, 0.2496], ["Si", 0.5, 0.5, 0.2496], ["Si", 0.75, 0.75, 0.2496], ["Si", 0.125, 0.375, 0.208], ["Si", 0.375, 0.125, 0.208], ["Si", 0.125, 0.875, 0.208], ["Si", 0.375, 0.625, 0.208], ["Si", 0.625, 0.375, 0.208], ["Si", 0.875, 0.125, 0.208], ["Si", 0.625, 0.875, 0.208], ["Si", 0.875, 0.625, 0.208], ["Si", 0.0, 0.25, 0.1664], ["Si", 0.25, 0.0, 0.1664], ["Si", 0.0, 0.75, 0.1664], ["Si", 0.25, 0.5, 0.1664], ["Si", 0.5, 0.25, 0.1664], ["Si", 0.75, 0.0, 0.1664], ["Si", 0.5, 0.75, 0.1664], ["Si", 0.75, 0.5, 0.1664], ["Si", 0.125, 0.125, 0.1248], ["Si", 0.375, 0.375, 0.1248], ["Si", 0.125, 0.625, 0.1248], ["Si", 0.375, 0.875, 0.1248], ["Si", 0.625, 0.125, 0.1248], ["Si", 0.875, 0.375, 0.1248], ["Si", 0.625, 0.625, 0.1248], ["Si", 0.875, 0.875, 0.1248], ["Si", 0.009, 0.995, 0.0841], ["Si", 0.2486, 0.2503, 0.0813], ["Si", 0.0034, 0.5024, 0.08], ["Si", 0.2528, 0.743, 0.0806], ["Si", 0.5003, 0.9982, 0.0836], ["Si", 0.7501, 0.2483, 0.0863], ["Si", 0.5018, 0.4984, 0.0819], ["Si", 0.7496, 0.7471, 0.0817], ["Si", 0.1331, 0.3801, 0.0364], ["Si", 0.372, 0.1153, 0.0416], ["Si", 0.127, 0.8693, 0.0391], ["Si", 0.3811, 0.6186, 0.0363], ["Si", 0.6252, 0.362, 0.0432], ["Si", 0.8846, 0.131, 0.0485], ["Si", 0.6233, 0.8753, 0.0411], ["Si", 0.8706, 0.6231, 0.0371], ["Si", 0.9786, 0.2682, 0.003], ["Si", 0.274, 0.9717, 0.998], ["Si", 0.9711, 0.7791, 0.9981], ["Si", 0.2921, 0.4669, 0.9907], ["Si", 0.4887, 0.2463, 0.0013], ["Si", 0.7749, 0.9953, 0.0091], ["Si", 0.4863, 0.7679, 0.9962], ["Si", 0.7623, 0.4651, 0.0009], ["O", 0.3363, 0.2786, 0.7757], ["O", 0.9075, 0.8791, 0.5874], ["O", 0.9431, 0.6497, 0.512], ["O", 0.2294, 0.0204, 0.954], ["O", 0.2697, 0.2386, 0.4687], ["O", 0.7297, 0.2576, 0.9177], ["O", 0.6354, 0.0349, 0.8978], ["O", 0.8755, 0.3726, 0.9901], ["O", 0.9559, 0.2321, 0.6864], ["O", 0.0727, 0.1257, 0.5327], ["O", 0.9551, 0.5565, 0.8391], ["Si", 0.0157, 0.9084, 0.6172], ["Si", 0.3619, 0.7483, 0.6766], ["O", 0.4944, 0.3024, 0.7121], ["O", 0.676, 0.8975, 0.6517], ["Si", 0.2291, 0.8494, 0.5033], ["O", 0.8416, 0.8715, 0.812], ["Si", 0.933, 0.1356, 0.6497], ["O", 0.7116, 0.6437, 0.7188], ["Si", 0.8434, 0.5745, 0.4847], ["O", 0.7364, 0.0646, 0.9673], ["O", 0.326, 0.4643, 0.725], ["O", 0.9136, 0.2981, 0.8438], ["Si", 0.1646, 0.0344, 0.9099], ["O", 0.3012, 0.6113, 0.6593], ["Si", 0.6547, 0.1343, 0.9332], ["O", 0.7881, 0.2385, 0.4625], ["Mg", 0.5653, 0.627, 0.7565], ["Si", 0.0096, 0.0261, 0.5017], ["O", 0.0311, 0.7863, 0.8723], ["O", 0.2644, 0.8206, 0.7049], ["O", 0.7448, 0.4783, 0.5033], ["Mg", 0.0751, 0.6166, 0.8], ["Mg", 0.3789, 0.3629, 0.4949], ["O", 0.2257, 0.9332, 0.8782], ["O", 0.33, 0.9482, 0.5174], ["O", 0.9385, 0.3111, 0.7631], ["O", 0.9377, 0.6725, 0.6892], ["O", 0.1639, 0.1758, 0.8959], ["O", 0.5757, 0.1064, 0.678], ["Si", 0.3068, 0.2512, 0.629], ["Mg", 0.4458, 0.6329, 0.6078], ["O", 0.2568, 0.4974, 0.5083], ["O", 0.5247, 0.3664, 0.5306], ["O", 0.1608, 0.6396, 0.7427], ["O", 0.4549, 0.6226, 0.8618], ["O", 0.6875, 0.481, 0.5794], ["Si", 0.1395, 0.8555, 0.8461], ["O", 0.0181, 0.1968, 0.9636], ["Si", 0.6637, 0.0411, 0.6432], ["O", 0.0752, 0.9597, 0.8183], ["Si", 0.9746, 0.6535, 0.6414], ["O", 0.2465, 0.1897, 0.5888], ["Si", 0.4808, 0.9647, 0.5075], ["Mg", 0.4717, 0.4529, 0.8406], ["O", 0.9849, 0.9961, 0.6572], ["O", 0.5532, 0.4239, 0.895], ["O", 0.7275, 0.7009, 0.5472], ["Mg", 0.2989, 0.7596, 0.7655], ["O", 0.4782, 0.706, 0.7044], ["O", 0.7633, 0.6804, 0.4586], ["Mg", 0.8254, 0.6813, 0.8156], ["O", 0.8674, 0.9941, 0.5108], ["Si", 0.9513, 0.9519, 0.79], ["Si", 0.6882, 0.4039, 0.9137], ["Si", 0.2155, 0.5225, 0.6317], ["O", 0.5042, 0.4547, 0.7787], ["O", 0.8812, 0.8733, 0.428], ["Si", 0.5352, 0.7139, 0.8324], ["Si", 0.9594, 0.3497, 0.7163], ["Mg", 0.6286, 0.8467, 0.9169], ["O", 0.9882, 0.9042, 0.746], ["O", 0.6875, 0.4805, 0.9572], ["O", 0.3939, 0.3908, 0.4315], ["O", 0.3903, 0.3529, 0.9894], ["O", 0.4887, 0.94, 0.4577], ["Mg", 0.5613, 0.8663, 0.5968], ["Si", 0.9309, 0.4392, 0.8668], ["Si", 0.6711, 0.3945, 0.5383], ["Si", 0.2328, 0.3258, 0.8084], ["O", 0.2407, 0.3792, 0.6387], ["O", 0.8666, 0.8858, 0.9946], ["Mg", 0.078, 0.8003, 0.7101], ["Si", 0.9577, 0.8486, 0.9107], ["O", 0.545, 0.0944, 0.517], ["Si", 0.1879, 0.4951, 0.7389], ["Mg", 0.7381, 0.131, 0.507], ["O", 0.5356, 0.7235, 0.9509], ["Mg", 0.6352, 0.7433, 0.6764], ["O", 0.6535, 0.6402, 0.8124], ["O", 0.8117, 0.8519, 0.9027], ["O", 0.2729, 0.5555, 0.587], ["O", 0.3246, 0.1702, 0.6711], ["Si", 0.4216, 0.3727, 0.7487], ["Si", 0.726, 0.6219, 0.5889], ["Mg", 0.5557, 0.1954, 0.5676], ["Si", 0.3073, 0.5974, 0.5402], ["O", 0.5889, 0.8275, 0.8588], ["Si", 0.114, 0.1199, 0.5804], ["O", 0.1197, 0.2296, 0.8093], ["O", 0.2614, 0.8012, 0.4573], ["O", 0.1215, 0.6266, 0.4313], ["O", 0.8577, 0.454, 0.7064], ["Mg", 0.9882, 0.221, 0.9077], ["O", 0.4576, 0.7419, 0.7904], ["O", 0.5341, 0.186, 0.9576], ["O", 0.1938, 0.7525, 0.8156], ["O", 0.6229, 0.1173, 0.4245], ["O", 0.9434, 0.4967, 0.4553], ["O", 0.0158, 0.9912, 0.9126], ["O", 0.3013, 0.3697, 0.8495], ["O", 0.1724, 0.4539, 0.7877], ["O", 0.7962, 0.4637, 0.8866], ["Si", 0.9704, 0.2305, 0.803], ["Mg", 0.1037, 0.5919, 0.4925], ["Si", 0.8503, 0.5967, 0.7233], ["O", 0.4606, 0.269, 0.6257], ["O", 0.618, 0.6753, 0.6186], ["O", 0.0614, 0.7774, 0.638], ["O", 0.0288, 0.0587, 0.4534], ["O", 0.0937, 0.4153, 0.7118], ["O", 0.2195, 0.7171, 0.5285], ["O", 0.5204, 0.5829, 0.4601], ["O", 0.9059, 0.0981, 0.7966], ["O", 0.4485, 0.6284, 0.5465], ["Mg", 0.5788, 0.6845, 0.5077], ["O", 0.8576, 0.6298, 0.6132], ["Mg", 0.87, 0.8143, 0.5353], ["O", 0.0032, 0.7638, 0.9496], ["O", 0.9133, 0.6243, 0.7662], ["Mg", 0.2129, 0.3608, 0.9031], ["O", 0.7876, 0.1248, 0.6415], ["O", 0.0104, 0.1841, 0.6096], ["Si", 0.472, 0.2082, 0.6749], ["O", 0.59, 0.0477, 0.6001], ["O", 0.7224, 0.2595, 0.5488], ["O", 0.0699, 0.542, 0.6338], ["O", 0.3805, 0.8708, 0.9865], ["Mg", 0.731, 0.9381, 0.8538], ["O", 0.1311, 0.9776, 0.5945], ["O", 0.4134, 0.7985, 0.6325], ["O", 0.036, 0.3996, 0.8988], ["O", 0.2903, 0.4977, 0.9414], ["O", 0.5458, 0.8546, 0.5323], ["Mg", 0.458, 0.5743, 0.9196], ["O", 0.0885, 0.8967, 0.5072]]}, "structure_after_r2scan": {"lattice_angstrom": [[10.88, 0.0, 0.0], [0.0, 10.88, 0.0], [0.0, 0.0, 32.691]], "sites_fractional": [["Si", 0.9721, 0.9891, 0.4122], ["Si", 0.288, 0.2774, 0.4225], ["Si", 0.0147, 0.5271, 0.411], ["Si", 0.2189, 0.7393, 0.4135], ["Si", 0.5251, 0.0146, 0.4147], ["Si", 0.7305, 0.2267, 0.4179], ["Si", 0.4856, 0.5103, 0.4191], ["Si", 0.7855, 0.766, 0.4147], ["Si", 0.1307, 0.3712, 0.3795], ["Si", 0.3792, 0.1298, 0.3774], ["Si", 0.1199, 0.8838, 0.3732], ["Si", 0.3693, 0.6319, 0.375], ["Si", 0.6265, 0.3846, 0.38], ["Si", 0.8662, 0.1288, 0.3723], ["Si", 0.6294, 0.8686, 0.3759], ["Si", 0.8793, 0.6306, 0.3692], ["Si", 0.0026, 0.2518, 0.3343], ["Si", 0.2542, 0.0057, 0.3338], ["Si", 0.0047, 0.7561, 0.3301], ["Si", 0.2477, 0.4994, 0.3339], ["Si", 0.5044, 0.2558, 0.3347], ["Si", 0.7483, 0.9967, 0.332], ["Si", 0.4998, 0.7504, 0.3334], ["Si", 0.7481, 0.4977, 0.3333], ["Si", 0.125, 0.125, 0.2912], ["Si", 0.375, 0.375, 0.2912], ["Si", 0.125, 0.625, 0.2912], ["Si", 0.375, 0.875, 0.2912], ["Si", 0.625, 0.125, 0.2912], ["Si", 0.875, 0.375, 0.2912], ["Si", 0.625, 0.625, 0.2912], ["Si", 0.875, 0.875, 0.2912], ["Si", 0.0, 0.0, 0.2496], ["Si", 0.25, 0.25, 0.2496], ["Si", 0.0, 0.5, 0.2496], ["Si", 0.25, 0.75, 0.2496], ["Si", 0.5, 0.0, 0.2496], ["Si", 0.75, 0.25, 0.2496], ["Si", 0.5, 0.5, 0.2496], ["Si", 0.75, 0.75, 0.2496], ["Si", 0.125, 0.375, 0.208], ["Si", 0.375, 0.125, 0.208], ["Si", 0.125, 0.875, 0.208], ["Si", 0.375, 0.625, 0.208], ["Si", 0.625, 0.375, 0.208], ["Si", 0.875, 0.125, 0.208], ["Si", 0.625, 0.875, 0.208], ["Si", 0.875, 0.625, 0.208], ["Si", 0.0, 0.25, 0.1664], ["Si", 0.25, 0.0, 0.1664], ["Si", 0.0, 0.75, 0.1664], ["Si", 0.25, 0.5, 0.1664], ["Si", 0.5, 0.25, 0.1664], ["Si", 0.75, 0.0, 0.1664], ["Si", 0.5, 0.75, 0.1664], ["Si", 0.75, 0.5, 0.1664], ["Si", 0.125, 0.125, 0.1248], ["Si", 0.375, 0.375, 0.1248], ["Si", 0.125, 0.625, 0.1248], ["Si", 0.375, 0.875, 0.1248], ["Si", 0.625, 0.125, 0.1248], ["Si", 0.875, 0.375, 0.1248], ["Si", 0.625, 0.625, 0.1248], ["Si", 0.875, 0.875, 0.1248], ["Si", 0.0076, 0.9956, 0.0846], ["Si", 0.2471, 0.2517, 0.0818], ["Si", 0.002, 0.5028, 0.0802], ["Si", 0.252, 0.7433, 0.0809], ["Si", 0.4993, 0.9984, 0.0838], ["Si", 0.7495, 0.2488, 0.0864], ["Si", 0.5012, 0.498, 0.0821], ["Si", 0.7486, 0.7482, 0.082], ["Si", 0.1306, 0.3802, 0.0366], ["Si", 0.3682, 0.1152, 0.0427], ["Si", 0.124, 0.8687, 0.0398], ["Si", 0.3793, 0.6181, 0.0367], ["Si", 0.6227, 0.361, 0.0432], ["Si", 0.8837, 0.131, 0.049], ["Si", 0.6217, 0.8754, 0.0412], ["Si", 0.8676, 0.6226, 0.0373], ["Si", 0.977, 0.267, 0.0032], ["Si", 0.271, 0.9709, 0.9996], ["Si", 0.9666, 0.7802, 0.9994], ["Si", 0.289, 0.4671, 0.9916], ["Si", 0.4835, 0.2458, 0.0024], ["Si", 0.7723, 0.9973, 0.01], ["Si", 0.4834, 0.7674, 0.9972], ["Si", 0.7606, 0.4635, 0.0013], ["O", 0.3307, 0.2831, 0.774], ["O", 0.8986, 0.889, 0.5865], ["O", 0.9378, 0.6548, 0.5122], ["O", 0.2259, 0.0197, 0.9554], ["O", 0.2692, 0.2413, 0.4693], ["O", 0.718, 0.26, 0.9182], ["O", 0.6326, 0.0337, 0.8997], ["O", 0.8728, 0.3705, 0.9906], ["O", 0.944, 0.2448, 0.6843], ["O", 0.0629, 0.1345, 0.5316], ["O", 0.9493, 0.5552, 0.8381], ["Si", 0.0048, 0.9208, 0.6169], ["Si", 0.3552, 0.7559, 0.6763], ["O", 0.4879, 0.3091, 0.7107], ["O", 0.667, 0.9062, 0.65], ["Si", 0.2221, 0.8568, 0.5023], ["O", 0.8373, 0.8748, 0.8126], ["Si", 0.9188, 0.1483, 0.6478], ["O", 0.7063, 0.6565, 0.7182], ["Si", 0.8399, 0.5801, 0.484], ["O", 0.7337, 0.0711, 0.969], ["O", 0.3196, 0.4699, 0.7236], ["O", 0.9058, 0.2985, 0.8419], ["Si", 0.1614, 0.0317, 0.9113], ["O", 0.287, 0.6226, 0.6601], ["Si", 0.6487, 0.1353, 0.9347], ["O", 0.7896, 0.2499, 0.4614], ["Mg", 0.5592, 0.6347, 0.7555], ["Si", 0.003, 0.0328, 0.5004], ["O", 0.0272, 0.7826, 0.8734], ["O", 0.2607, 0.8293, 0.7055], ["O", 0.74, 0.4861, 0.5029], ["Mg", 0.0677, 0.6218, 0.7993], ["Mg", 0.3752, 0.3703, 0.4942], ["O", 0.2222, 0.929, 0.8799], ["O", 0.3232, 0.9556, 0.5165], ["O", 0.9346, 0.3164, 0.7618], ["O", 0.9342, 0.6797, 0.689], ["O", 0.1622, 0.1724, 0.8964], ["O", 0.5604, 0.1106, 0.6765], ["Si", 0.296, 0.2629, 0.628], ["Mg", 0.4394, 0.6425, 0.6064], ["O", 0.2522, 0.504, 0.5087], ["O", 0.5203, 0.3741, 0.5311], ["O", 0.1551, 0.646, 0.7424], ["O", 0.4469, 0.6272, 0.8611], ["O", 0.6877, 0.4863, 0.579], ["Si", 0.1335, 0.8558, 0.8475], ["O", 0.0164, 0.1974, 0.9633], ["Si", 0.6516, 0.0496, 0.6416], ["O", 0.0662, 0.9633, 0.822], ["Si", 0.9671, 0.666, 0.6405], ["O", 0.2331, 0.2025, 0.5882], ["Si", 0.4732, 0.9718, 0.5059], ["Mg", 0.468, 0.4582, 0.8401], ["O", 0.9704, 0.0095, 0.6562], ["O", 0.5478, 0.4311, 0.8952], ["O", 0.7208, 0.7101, 0.5468], ["Mg", 0.2927, 0.7682, 0.7656], ["O", 0.4718, 0.7105, 0.7034], ["O", 0.7596, 0.6864, 0.4584], ["Mg", 0.8185, 0.6831, 0.8162], ["O", 0.8606, 0.0016, 0.5094], ["Si", 0.9483, 0.954, 0.7909], ["Si", 0.6823, 0.4069, 0.9139], ["Si", 0.2073, 0.5355, 0.6305], ["O", 0.4974, 0.4606, 0.7775], ["O", 0.8815, 0.8756, 0.4287], ["Si", 0.5288, 0.7182, 0.8321], ["Si", 0.9515, 0.3594, 0.7152], ["Mg", 0.6231, 0.8464, 0.9176], ["O", 0.9914, 0.9038, 0.748], ["O", 0.6869, 0.482, 0.9575], ["O", 0.391, 0.3937, 0.4315], ["O", 0.3871, 0.3529, 0.9895], ["O", 0.4837, 0.9435, 0.4567], ["Mg", 0.5558, 0.8744, 0.5942], ["Si", 0.9251, 0.4372, 0.8657], ["Si", 0.6678, 0.4011, 0.5376], ["Si", 0.2283, 0.3306, 0.8072], ["O", 0.2334, 0.3924, 0.6375], ["O", 0.8649, 0.8893, 0.9947], ["Mg", 0.0763, 0.8028, 0.7103], ["Si", 0.9539, 0.8454, 0.9118], ["O", 0.5357, 0.1023, 0.5152], ["Si", 0.1822, 0.5019, 0.7379], ["Mg", 0.7312, 0.1389, 0.5036], ["O", 0.5294, 0.7237, 0.9512], ["Mg", 0.6269, 0.7518, 0.6747], ["O", 0.6461, 0.6431, 0.812], ["O", 0.808, 0.849, 0.9035], ["O", 0.2686, 0.5695, 0.5867], ["O", 0.3121, 0.182, 0.6702], ["Si", 0.4151, 0.3788, 0.7474], ["Si", 0.7196, 0.629, 0.5879], ["Mg", 0.5499, 0.2031, 0.5649], ["Si", 0.303, 0.6073, 0.5392], ["O", 0.5849, 0.8294, 0.859], ["Si", 0.1018, 0.1312, 0.5793], ["O", 0.115, 0.2346, 0.8086], ["O", 0.2543, 0.8076, 0.4567], ["O", 0.1197, 0.6291, 0.4311], ["O", 0.849, 0.4637, 0.7068], ["Mg", 0.9878, 0.218, 0.9074], ["O", 0.4521, 0.7494, 0.7901], ["O", 0.5259, 0.1818, 0.9589], ["O", 0.187, 0.7568, 0.8155], ["O", 0.6257, 0.1186, 0.4283], ["O", 0.9413, 0.5021, 0.4554], ["O", 0.0127, 0.9878, 0.914], ["O", 0.2968, 0.3721, 0.8485], ["O", 0.1686, 0.4589, 0.7866], ["O", 0.7913, 0.4623, 0.886], ["Si", 0.966, 0.2339, 0.8012], ["Mg", 0.0968, 0.5927, 0.492], ["Si", 0.8443, 0.6071, 0.7228], ["O", 0.4503, 0.2787, 0.6249], ["O", 0.6108, 0.6803, 0.6177], ["O", 0.0525, 0.7911, 0.6382], ["O", 0.0262, 0.0628, 0.4524], ["O", 0.086, 0.4246, 0.7107], ["O", 0.2148, 0.7261, 0.5283], ["O", 0.5157, 0.5833, 0.4604], ["O", 0.9047, 0.1009, 0.7941], ["O", 0.4444, 0.6377, 0.5455], ["Mg", 0.5746, 0.6925, 0.5056], ["O", 0.8486, 0.6416, 0.6135], ["Mg", 0.8646, 0.8223, 0.5339], ["O", 0.999, 0.7612, 0.9508], ["O", 0.9064, 0.6326, 0.766], ["Mg", 0.2092, 0.3599, 0.9026], ["O", 0.7729, 0.1373, 0.641], ["O", 0.9957, 0.1955, 0.6075], ["Si", 0.4608, 0.2161, 0.6734], ["O", 0.5792, 0.0568, 0.5985], ["O", 0.7177, 0.2649, 0.5471], ["O", 0.0618, 0.555, 0.6316], ["O", 0.3781, 0.8713, 0.9879], ["Mg", 0.7277, 0.9393, 0.8552], ["O", 0.121, 0.9907, 0.5949], ["O", 0.407, 0.8055, 0.6323], ["O", 0.0312, 0.3959, 0.8972], ["O", 0.2844, 0.4971, 0.9419], ["O", 0.5392, 0.863, 0.5313], ["Mg", 0.4479, 0.5792, 0.9193], ["O", 0.0816, 0.9039, 0.5077]]}, "definitions": "The barrier for holes is the channel's valence edge less the insulator's, and that for electrons is the insulator's conduction edge less the channel's. By our own rule, the glass's valence edge passes over one filled level for every 20 anions, which in oxides usually puts it 0.2 to 0.7 eV under the highest, and with nitrogen can put it further. Its conduction edge passes over up to as many empty levels that are spread over fewer than ten atoms.", "run_times": ["r²SCAN and HSE06 on the channel's crystal in our DFT code (8 atoms): 26 s on 16 vCPUs (Intel Xeon).", "melt, quench and vibrations of the glass with PET-MAD, 6 runs (117 atoms): 1,470 to 2,475 s each on 4 vCPUs (AMD EPYC, Intel Xeon).", "r²SCAN relaxation of the glass in our DFT code, 6 runs (117 atoms): 83 to 596 s each on 16 vCPUs (AMD EPYC, Intel Xeon).", "levels of the glass in our DFT code, once with HSE06 and twice with dielectric-dependent PBE0, 6 runs (117 atoms): 192 to 571 s each on 16 vCPUs (AMD EPYC, Intel Xeon).", "melt and quench of the insulator on the channel with PET-MAD, 10 runs (234 atoms): 640 to 1,475 s each on 16 vCPUs (AMD EPYC, Intel Xeon).", "r²SCAN relaxation of the stack in our DFT code, 10 runs (234 atoms): 103 to 280 s each on 16 vCPUs (AMD EPYC, Intel Xeon)."]}